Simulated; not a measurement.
{"formula": "Ag2Al2TeS3", "space_group": "C2", "property": "Seebeck coefficient against doping and temperature", "of": {"carriers": "holes"}, "method": {"name": "Boltzmann equation at a constant relaxation time, on r²SCAN's bands with spin–orbit coupling", "program": "The DFT code and BoltzTraP2 26.3.1", "known_error": "In our only tests with gaps over 1 eV in r²SCAN, on three oxides and TiCoSb, whose gaps reach 2.2 eV, it fell short of all 14 measured coefficients, typically by a third."}, "notes": ["BoltzTraP2 interpolated the bands from 436 k-points that symmetry leaves distinct, and misses further points near the edges by about 2 meV.", "Each mass is that of one parabolic band with as many holes and the same conductivity or Seebeck coefficient.", "The values without an axis are for grains of all orientations side by side. In so low a symmetry the axes are the conductivity's principal ones, which are found anew at each doping and temperature.", "While one sign of carrier conducts, the coefficient depends on how the relaxation time changes with energy, and not on its length. The second set of values has scattering in proportion to the density of states, which in doped crystals missed measurements by more, nearly always falling short, and sometimes had the wrong sign.", "Doping only moves the Fermi level in the static crystal's bands, which is crude at 10²¹ per cm³. Phonon drag and polarons are left out, and whether the crystal can be so doped or so heated isn't calculated.", "The remaining notes are on the crystal's structure and ground state.", "r²SCAN puts Cu's and Ag's filled d levels too high, so such a compound's gap is typically 0.6 to 1.1 eV too narrow, and can close."], "caution": "Some of these results are doubtful; see the notes after them.", "values": {"net_doping_per_cm3": [1e+18, 1e+19, 1e+20, 1e+21], "seebeck_coefficient_microvolt_per_K": {"300 K": [704, 506, 313, 142], "600 K": [782, 584, 386, 190], "900 K": [814, 615, 417, 218]}, "seebeck_coefficient_with_scattering_by_density_of_states_microvolt_per_K": {"300 K": [573, 376, 190, 62], "600 K": [717, 519, 324, 151], "900 K": [790, 592, 395, 210]}, "seebeck_coefficient_by_axis_microvolt_per_K": {"best conducting": {"300 K": [693, 495, 302, 129], "600 K": [772, 573, 375, 180], "900 K": [801, 603, 404, 205]}, "second": {"300 K": [703, 506, 313, 145], "600 K": [784, 586, 388, 192], "900 K": [815, 617, 418, 219]}, "third": {"300 K": [730, 532, 339, 164], "600 K": [800, 601, 403, 205], "900 K": [832, 634, 435, 237]}}, "conductivity_over_relaxation_time_1e18_per_ohm_m_s": {"300 K": [0.012, 0.12, 1.2, 9.4], "600 K": [0.0075, 0.074, 0.74, 6.6], "900 K": [0.0056, 0.056, 0.55, 5.1]}, "conductivity_over_relaxation_time_by_axis_1e18_per_ohm_m_s": {"best conducting": {"300 K": [0.018, 0.18, 1.7, 13], "600 K": [0.01, 0.099, 0.98, 8.5], "900 K": [0.0071, 0.071, 0.7, 6.4]}, "second": {"300 K": [0.011, 0.11, 1.1, 8.7], "600 K": [0.007, 0.07, 0.69, 6.2], "900 K": [0.0053, 0.053, 0.52, 4.9]}, "third": {"300 K": [0.0075, 0.075, 0.74, 6.6], "600 K": [0.0054, 0.054, 0.54, 5.0], "900 K": [0.0044, 0.044, 0.44, 4.2]}}, "fermi_level_below_the_valence_band_top_eV": {"300 K": [-0.14, -0.08, -0.01, 0.06], "600 K": [-0.35, -0.24, -0.12, 0.01], "900 K": [-0.59, -0.41, -0.23, -0.04]}, "conductivity_mass_in_electron_masses": {"300 K": [2.3, 2.3, 2.4, 3.0], "600 K": [3.8, 3.8, 3.8, 4.3], "900 K": [5.0, 5.0, 5.1, 5.5]}, "seebeck_mass_in_electron_masses": {"300 K": [5.1, 5.1, 5.2, 5.6], "600 K": [4.7, 4.7, 4.7, 4.4], "900 K": [4.0, 4.0, 4.0, 3.7]}, "highest_power_factor_over_relaxation_time_1e10_W_per_m_K2_s": {"300 K": 19, "600 K": 24, "900 K": 24}, "doping_at_that_power_factor_per_cm3": {"300 K": 7e+20, "600 K": 1e+21, "900 K": 1e+21}, "seebeck_coefficient_at_that_power_factor_microvolt_per_K": {"300 K": 166, "600 K": 193, "900 K": 218}, "gap_of_these_bands_eV": 2.0}, "structure": {"cell": {"a": 12.043, "b": 5.796, "c": 6.028, "beta": 117.45}, "sites": [["Ag", "4c", 0.1412, 0, 0.8708], ["Al", "4c", 0.1313, 0.544, 0.3967], ["Te", "2a", 0, 0.3008, 0], ["S", "2b", 0, 0.7446, 0.5], ["S", "4c", 0.2496, 0.2874, 0.6989]], "relaxed_in": "r²SCAN", "starting_structure": "a calculated one from the Open Quantum Materials Database"}, "ground_state": {"method": "r²SCAN", "program": "dft", "energy_above_hull_meV_per_atom": 49, "magnetic_order": "none"}, "notes_on_the_results": {"notes": ["The bands have a gap of 2.00 eV, against a gap of 2.07 eV without spin–orbit coupling.", "Within 0.3 eV of their top, the valence bands have maxima at a point near k = (0.75, 0, −0.36) (2 valleys, in one spin–orbit branch), at a point near k = (0.64, 0, 0.35) (2 valleys, in one spin–orbit branch, 0.01 eV lower), at Γ (one valley, in one spin–orbit branch, 0.07 eV lower), at the zone-boundary point k = (0.5, 0.5, −0.5) (2 valleys, in one spin–orbit branch, 0.08 eV lower) and further off at other points. Here k is in the reciprocal axes of the conventional cell. Valleys with a barrier of under 15 meV between them count as one. Where the coupling parts the spins, a valley that is named for a point may lie beside it.", "The highest power factor is sought among the dopings of 10¹⁷ to 10²¹ per cm³ that give the coefficient the carriers' own sign, and leave the Fermi level within 0.5 eV of the gap. At 900 K it is still rising at one of those limits."]}, "run_times": {"this_property": ["r²SCAN+SOC single point with band energies, 3 runs (8 atoms, 60 k-points): from 17 s (bands at 58 k-points) to 46 s (bands at 268 k-points) on 16 vCPUs (AMD EPYC), summing to 91 s.", "BoltzTraP2, band interpolation and Boltzmann transport (8 atoms, 12 bands, 436 irreducible k-points): 8 s on 4 vCPUs (Intel Xeon).", "BoltzTraP2, band interpolation and search for valleys (8 atoms, 12 bands, 436 irreducible k-points): 4 s on 4 vCPUs (Intel Xeon).", "Together these used 25 vCPU-minutes."]}}